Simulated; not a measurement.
{"material": "amorphous Al₀.₅Y₀.₅O₀.₉₁N₀.₃₉ on GaN", "family": "amorphous insulators on GaN and silicon carbide", "design": {"channel": "GaN", "host": "Al", "guest": "Y", "share": 0.5, "nitrogen": 0.3}, "what": "one periodic stack of amorphous Al₀.₅Y₀.₅O₀.₉₁N₀.₃₉ and GaN(0001), with two interfaces", "formula": "Al26Ga120Y26H18N142O54", "method": "Quenched from the melt with the learned potential PET-MAD, and partly relaxed in r²SCAN with the channel's inner planes held. The barriers use this stack's line-up, HSE06 edges for the channel, and dielectric-dependent PBE0 edges for the vibrating glass. The channel is two mirrored halves, whose backs are capped with hydrogen and face each other across a gap.", "check_against_measurements": {"summary": "Barriers for holes were compared with 18 photoemission values from three groups, mostly of simple oxides on GaN. A change of insulator within one group's values was 0.63 eV off, against 1.03 eV for predicting no change, but among the metal oxides alone it was hardly better than predicting no change. Barriers for electrons failed the same check (1.6 eV off, no better than no change), and oxynitrides, the interface's own dipole and the other properties are unchecked.", "properties": {"barrier for holes": {"bar": "missed, with an error in a change of 0.63 eV, where 0.5 was allowed and predicting no change gives 1.03", "least_change_taken_as_resolved": "0.65 eV"}}, "failed": {"barrier for electrons": "an error in a change of 1.63 eV, against a bar of 0.50 and 1.60 for predicting no change"}}, "known_limit": "Against 12 measured cases on GaN and SiC, ten of this method's conduction edges were within about 0.8 eV, as often high as low. MgO's was about 3 eV too low, and that of an oxide of Al and Ti 1.5 eV too high. So a change in the barrier for electrons between insulators was no better than predicting none.", "caveats": ["By our own rule, a cell is partly crystallised if its cations' strongest Bragg peak is over half a perfect crystal's. Glassy ones have 0.15 to 0.4 of it, and some lie between.", "The hybrid's gaps of these glasses can miss those of real films by about 2 eV either way. Silica's is 9.9 eV against a measured 8.9 (Afanas'ev and Stesmans, 2000), and MgO's barriers on GaN are 2.3 eV for holes and 0.1 for electrons, against a measured 1.2 and 2.8 (Supardan and colleagues, 2019)."], "against_photoemission": "This very pair wasn't compared. In the check's Al₂O₃ on GaN, the insulator's conduction edge over the channel's valence edge is 0.13 eV above the median of 3 series of measurements (whose values span 0.8 eV), and the barrier for holes is within 0.1 eV of the median of 2 series of measurements (whose values span 0.8 eV). In the check's Al₀.₆₄Ti₀.₃₆O₁.₆₈ on GaN, the insulator's conduction edge over the channel's valence edge is 1.55 eV above one group's measured value, and the barrier for holes is 0.66 eV above one group's measured value. Nitrogen moves the valence edge, and this design may miss by another amount.", "quench_ps": 13.8, "partly_crystallised": false, "strongest_bragg_peak_of_the_cations": 0.247, "barriers_ev": {"electrons": 1.714, "holes": -0.309}, "r2scan_gap_at_one_k_point_ev": 0.974, "largest_force_left_ev_angstrom": 0.203, "structure_from_learned_potential": {"lattice_angstrom": [[9.567, 5.524, 0.0], [-9.567, 5.524, 0.0], [0.0, 0.0, 47.084]], "sites_fractional": [["Ga", 0.0131, 0.5029, 0.5993], ["Ga", 0.1671, 0.8362, 0.5976], ["Ga", 0.004, 0.0024, 0.5931], ["Ga", 0.1731, 0.3342, 0.5935], ["Ga", 0.3485, 0.6674, 0.602], ["Ga", 0.3395, 0.168, 0.5916], ["Ga", 0.5065, 0.5024, 0.5925], ["Ga", 0.675, 0.8342, 0.5944], ["Ga", 0.4978, 0.9901, 0.5988], ["Ga", 0.6672, 0.3296, 0.5983], ["Ga", 0.835, 0.6614, 0.5958], ["Ga", 0.8407, 0.1703, 0.5971], ["N", 0.1796, 0.6728, 0.5857], ["N", 0.3348, 0.9974, 0.5827], ["N", 0.1709, 0.1672, 0.5804], ["N", 0.3381, 0.5035, 0.5827], ["N", 0.5049, 0.8279, 0.5828], ["N", 0.5071, 0.3353, 0.5808], ["N", 0.674, 0.6682, 0.5813], ["N", 0.8379, 0.0035, 0.5822], ["N", 0.6679, 0.1623, 0.5843], ["N", 0.8401, 0.4961, 0.584], ["N", 0.0005, 0.8316, 0.5826], ["N", 0.0058, 0.3359, 0.5823], ["Ga", 0.1691, 0.6672, 0.5426], ["Ga", 0.3337, 0.9983, 0.5409], ["Ga", 0.167, 0.1671, 0.5394], ["Ga", 0.3338, 0.5021, 0.5408], ["Ga", 0.4994, 0.8319, 0.5415], ["Ga", 0.5021, 0.3339, 0.5398], ["Ga", 0.6683, 0.6675, 0.54], ["Ga", 0.8334, 0.0011, 0.5404], ["Ga", 0.6664, 0.1658, 0.542], ["Ga", 0.8343, 0.4986, 0.5418], ["Ga", 0.0002, 0.8324, 0.5407], ["Ga", 0.9998, 0.334, 0.5409], ["N", 0.0, 0.5, 0.5271], ["N", 0.1667, 0.8333, 0.5271], ["N", 0.0, 0.0, 0.5271], ["N", 0.1667, 0.3333, 0.5271], ["N", 0.3333, 0.6667, 0.5271], ["N", 0.3333, 0.1667, 0.5271], ["N", 0.5, 0.5, 0.5271], ["N", 0.6667, 0.8333, 0.5271], ["N", 0.5, 0.0, 0.5271], ["N", 0.6667, 0.3333, 0.5271], ["N", 0.8333, 0.6667, 0.5271], ["N", 0.8333, 0.1667, 0.5271], ["Ga", 0.0, 0.5, 0.4856], ["Ga", 0.1667, 0.8333, 0.4856], ["Ga", 0.0, 0.0, 0.4856], ["Ga", 0.1667, 0.3333, 0.4856], ["Ga", 0.3333, 0.6667, 0.4856], ["Ga", 0.3333, 0.1667, 0.4856], ["Ga", 0.5, 0.5, 0.4856], ["Ga", 0.6667, 0.8333, 0.4856], ["Ga", 0.5, 0.0, 0.4856], ["Ga", 0.6667, 0.3333, 0.4856], ["Ga", 0.8333, 0.6667, 0.4856], ["Ga", 0.8333, 0.1667, 0.4856], ["N", 0.1667, 0.6667, 0.472], ["N", 0.3333, 1.0, 0.472], ["N", 0.1667, 0.1667, 0.472], ["N", 0.3333, 0.5, 0.472], ["N", 0.5, 0.8333, 0.472], ["N", 0.5, 0.3333, 0.472], ["N", 0.6667, 0.6667, 0.472], ["N", 0.8333, 1.0, 0.472], ["N", 0.6667, 0.1667, 0.472], ["N", 0.8333, 0.5, 0.472], ["N", 0.0, 0.8333, 0.472], ["N", 1.0, 0.3333, 0.472], ["Ga", 0.1667, 0.6667, 0.4304], ["Ga", 0.3333, 1.0, 0.4304], ["Ga", 0.1667, 0.1667, 0.4304], ["Ga", 0.3333, 0.5, 0.4304], ["Ga", 0.5, 0.8333, 0.4304], ["Ga", 0.5, 0.3333, 0.4304], ["Ga", 0.6667, 0.6667, 0.4304], ["Ga", 0.8333, 1.0, 0.4304], ["Ga", 0.6667, 0.1667, 0.4304], ["Ga", 0.8333, 0.5, 0.4304], ["Ga", 0.0, 0.8333, 0.4304], ["Ga", 1.0, 0.3333, 0.4304], ["N", 0.0, 0.5, 0.4168], ["N", 0.1667, 0.8333, 0.4168], ["N", 0.0, 0.0, 0.4168], ["N", 0.1667, 0.3333, 0.4168], ["N", 0.3333, 0.6667, 0.4168], ["N", 0.3333, 0.1667, 0.4168], ["N", 0.5, 0.5, 0.4168], ["N", 0.6667, 0.8333, 0.4168], ["N", 0.5, 0.0, 0.4168], ["N", 0.6667, 0.3333, 0.4168], ["N", 0.8333, 0.6667, 0.4168], ["N", 0.8333, 0.1667, 0.4168], ["Ga", 0.0, 0.5, 0.3753], ["Ga", 0.1667, 0.8333, 0.3753], ["Ga", 0.0, 0.0, 0.3753], ["Ga", 0.1667, 0.3333, 0.3753], ["Ga", 0.3333, 0.6667, 0.3753], ["Ga", 0.3333, 0.1667, 0.3753], ["Ga", 0.5, 0.5, 0.3753], ["Ga", 0.6667, 0.8333, 0.3753], ["Ga", 0.5, 0.0, 0.3753], ["Ga", 0.6667, 0.3333, 0.3753], ["Ga", 0.8333, 0.6667, 0.3753], ["Ga", 0.8333, 0.1667, 0.3753], ["N", 0.1667, 0.6667, 0.3617], ["N", 0.3333, 1.0, 0.3617], ["N", 0.1667, 0.1667, 0.3617], ["N", 0.3333, 0.5, 0.3617], ["N", 0.5, 0.8333, 0.3617], ["N", 0.5, 0.3333, 0.3617], ["N", 0.6667, 0.6667, 0.3617], ["N", 0.8333, 1.0, 0.3617], ["N", 0.6667, 0.1667, 0.3617], ["N", 0.8333, 0.5, 0.3617], ["N", 0.0, 0.8333, 0.3617], ["N", 1.0, 0.3333, 0.3617], ["H", 0.3333, 1.0, 0.34], ["H", 0.1667, 0.1667, 0.34], ["H", 0.3333, 0.5, 0.34], ["H", 0.5, 0.8333, 0.34], ["H", 0.6667, 0.6667, 0.34], ["H", 0.6667, 0.1667, 0.34], ["H", 0.8333, 0.5, 0.34], ["H", 0.0, 0.8333, 0.34], ["H", 1.0, 0.3333, 0.34], ["Ga", 0.0074, 0.5037, 0.9993], ["Ga", 0.1659, 0.8337, 0.0005], ["Ga", 0.9987, 0.0062, 0.0003], ["Ga", 0.1682, 0.3353, 0.0017], ["Ga", 0.3323, 0.6687, 0.0006], ["Ga", 0.3277, 0.1624, 0.9978], ["Ga", 0.499, 0.5034, 0.0059], ["Ga", 0.6677, 0.8392, 0.0032], ["Ga", 0.5036, 0.0064, 0.9945], ["Ga", 0.6704, 0.3418, 0.9989], ["Ga", 0.8381, 0.6709, 0.0024], ["Ga", 0.8293, 0.168, 0.0013], ["N", 0.1676, 0.6697, 0.0143], ["N", 0.3355, 0.0017, 0.0116], ["N", 0.1691, 0.168, 0.014], ["N", 0.334, 0.5033, 0.015], ["N", 0.4979, 0.8391, 0.0131], ["N", 0.497, 0.3328, 0.0109], ["N", 0.668, 0.668, 0.0142], ["N", 0.8351, 0.006, 0.0152], ["N", 0.6608, 0.1708, 0.0131], ["N", 0.8371, 0.5028, 0.014], ["N", 0.0023, 0.8401, 0.0139], ["N", 0.0006, 0.3346, 0.0138], ["Ga", 0.1663, 0.6668, 0.0554], ["Ga", 0.3347, 0.0001, 0.054], ["Ga", 0.1672, 0.1663, 0.0553], ["Ga", 0.3321, 0.5006, 0.0565], ["Ga", 0.4989, 0.8351, 0.0547], ["Ga", 0.4995, 0.3312, 0.0551], ["Ga", 0.668, 0.6679, 0.0564], ["Ga", 0.8347, 0.0018, 0.056], ["Ga", 0.6647, 0.1661, 0.0546], ["Ga", 0.8342, 0.4996, 0.0553], ["Ga", 0.0013, 0.8351, 0.0555], ["Ga", 0.9996, 0.3336, 0.0552], ["N", 0.0, 0.5, 0.0688], ["N", 0.1667, 0.8333, 0.0688], ["N", 0.0, 0.0, 0.0688], ["N", 0.1667, 0.3333, 0.0688], ["N", 0.3333, 0.6667, 0.0688], ["N", 0.3333, 0.1667, 0.0688], ["N", 0.5, 0.5, 0.0688], ["N", 0.6667, 0.8333, 0.0688], ["N", 0.5, 0.0, 0.0688], ["N", 0.6667, 0.3333, 0.0688], ["N", 0.8333, 0.6667, 0.0688], ["N", 0.8333, 0.1667, 0.0688], ["Ga", 0.0, 0.5, 0.1103], ["Ga", 0.1667, 0.8333, 0.1103], ["Ga", 0.0, 0.0, 0.1103], ["Ga", 0.1667, 0.3333, 0.1103], ["Ga", 0.3333, 0.6667, 0.1103], ["Ga", 0.3333, 0.1667, 0.1103], ["Ga", 0.5, 0.5, 0.1103], ["Ga", 0.6667, 0.8333, 0.1103], ["Ga", 0.5, 0.0, 0.1103], ["Ga", 0.6667, 0.3333, 0.1103], ["Ga", 0.8333, 0.6667, 0.1103], ["Ga", 0.8333, 0.1667, 0.1103], ["N", 0.1667, 0.6667, 0.1239], ["N", 0.3333, 1.0, 0.1239], ["N", 0.1667, 0.1667, 0.1239], ["N", 0.3333, 0.5, 0.1239], ["N", 0.5, 0.8333, 0.1239], ["N", 0.5, 0.3333, 0.1239], ["N", 0.6667, 0.6667, 0.1239], ["N", 0.8333, 1.0, 0.1239], ["N", 0.6667, 0.1667, 0.1239], ["N", 0.8333, 0.5, 0.1239], ["N", 0.0, 0.8333, 0.1239], ["N", 1.0, 0.3333, 0.1239], ["Ga", 0.1667, 0.6667, 0.1655], ["Ga", 0.3333, 1.0, 0.1655], ["Ga", 0.1667, 0.1667, 0.1655], ["Ga", 0.3333, 0.5, 0.1655], ["Ga", 0.5, 0.8333, 0.1655], ["Ga", 0.5, 0.3333, 0.1655], ["Ga", 0.6667, 0.6667, 0.1655], ["Ga", 0.8333, 1.0, 0.1655], ["Ga", 0.6667, 0.1667, 0.1655], ["Ga", 0.8333, 0.5, 0.1655], ["Ga", 0.0, 0.8333, 0.1655], ["Ga", 1.0, 0.3333, 0.1655], ["N", 0.0, 0.5, 0.1791], ["N", 0.1667, 0.8333, 0.1791], ["N", 0.0, 0.0, 0.1791], ["N", 0.1667, 0.3333, 0.1791], ["N", 0.3333, 0.6667, 0.1791], ["N", 0.3333, 0.1667, 0.1791], ["N", 0.5, 0.5, 0.1791], ["N", 0.6667, 0.8333, 0.1791], ["N", 0.5, 0.0, 0.1791], ["N", 0.6667, 0.3333, 0.1791], ["N", 0.8333, 0.6667, 0.1791], ["N", 0.8333, 0.1667, 0.1791], ["Ga", 0.0, 0.5, 0.2206], ["Ga", 0.1667, 0.8333, 0.2206], ["Ga", 0.0, 0.0, 0.2206], ["Ga", 0.1667, 0.3333, 0.2206], ["Ga", 0.3333, 0.6667, 0.2206], ["Ga", 0.3333, 0.1667, 0.2206], ["Ga", 0.5, 0.5, 0.2206], ["Ga", 0.6667, 0.8333, 0.2206], ["Ga", 0.5, 0.0, 0.2206], ["Ga", 0.6667, 0.3333, 0.2206], ["Ga", 0.8333, 0.6667, 0.2206], ["Ga", 0.8333, 0.1667, 0.2206], ["N", 0.1667, 0.6667, 0.2342], ["N", 0.3333, 1.0, 0.2342], ["N", 0.1667, 0.1667, 0.2342], ["N", 0.3333, 0.5, 0.2342], ["N", 0.5, 0.8333, 0.2342], ["N", 0.5, 0.3333, 0.2342], ["N", 0.6667, 0.6667, 0.2342], ["N", 0.8333, 1.0, 0.2342], ["N", 0.6667, 0.1667, 0.2342], ["N", 0.8333, 0.5, 0.2342], ["N", 0.0, 0.8333, 0.2342], ["N", 1.0, 0.3333, 0.2342], ["H", 0.3333, 1.0, 0.2559], ["H", 0.1667, 0.1667, 0.2559], ["H", 0.3333, 0.5, 0.2559], ["H", 0.5, 0.8333, 0.2559], ["H", 0.6667, 0.6667, 0.2559], ["H", 0.6667, 0.1667, 0.2559], ["H", 0.8333, 0.5, 0.2559], ["H", 0.0, 0.8333, 0.2559], ["H", 1.0, 0.3333, 0.2559], ["N", 0.8853, 0.5941, 0.9143], ["Al", 0.2385, 0.279, 0.8785], ["Y", 0.2225, 0.722, 0.6599], ["Y", 0.3403, 0.4697, 0.7686], ["Y", 0.8474, 0.6673, 0.8667], ["Al", 0.143, 0.9631, 0.8865], ["Al", 0.189, 0.1759, 0.6473], ["O", 0.1065, 0.5975, 0.7008], ["O", 0.7852, 0.5349, 0.6993], ["O", 0.4047, 0.3788, 0.6771], ["Y", 0.928, 0.1252, 0.8917], ["O", 0.0704, 0.8208, 0.8616], ["N", 0.4929, 0.0066, 0.9524], ["N", 0.2323, 0.1223, 0.8655], ["O", 0.5135, 0.8198, 0.7494], ["Al", 0.0099, 0.2725, 0.7704], ["Al", 0.0372, 0.3422, 0.6502], ["Y", 0.6808, 0.3445, 0.8275], ["N", 0.8347, 0.4707, 0.7791], ["O", 0.2874, 0.1228, 0.9569], ["Y", 0.25, 0.7513, 0.8753], ["N", 0.4355, 0.323, 0.8154], ["O", 0.3978, 0.4354, 0.8787], ["Y", 0.6807, 0.8221, 0.7202], ["O", 0.7542, 0.8564, 0.7685], ["O", 0.8157, 0.1843, 0.7705], ["Y", 0.8211, 0.8503, 0.9349], ["O", 0.0011, 0.0318, 0.9613], ["N", 0.3609, 0.8628, 0.8375], ["O", 0.0966, 0.4191, 0.7934], ["Al", 0.4442, 0.5461, 0.661], ["O", 0.0302, 0.0265, 0.6328], ["N", 0.1408, 0.6969, 0.766], ["Al", 0.7277, 0.5438, 0.9383], ["Al", 0.5074, 0.5952, 0.8971], ["O", 0.8614, 0.6849, 0.9629], ["N", 0.6366, 0.3192, 0.6385], ["O", 0.2396, 0.0656, 0.7361], ["N", 0.8201, 0.2784, 0.9128], ["N", 0.6313, 0.9467, 0.8137], ["Y", 0.171, 0.8199, 0.8094], ["Al", 0.7204, 0.2797, 0.7704], ["Al", 0.7967, 0.1028, 0.8056], ["O", 0.1283, 0.8317, 0.6381], ["Al", 0.6915, 0.1055, 0.9312], ["N", 0.707, 0.9705, 0.9106], ["O", 0.0659, 0.6035, 0.8237], ["O", 0.7877, 0.2857, 0.6835], ["Al", 0.8988, 0.4511, 0.8956], ["Y", 0.3951, 0.1874, 0.7747], ["Al", 0.0498, 0.9102, 0.6576], ["O", 0.8817, 0.0255, 0.7215], ["N", 0.1619, 0.0683, 0.6799], ["O", 0.2849, 0.8729, 0.6981], ["O", 0.9872, 0.3735, 0.7394], ["Y", 0.582, 0.3729, 0.7116], ["N", 0.6184, 0.615, 0.9282], ["N", 0.0136, 0.5098, 0.9587], ["O", 0.1551, 0.2516, 0.9132], ["Y", 0.3, 0.7446, 0.7332], ["Y", 0.5894, 0.1234, 0.6647], ["O", 0.0951, 0.2703, 0.8592], ["O", 0.6552, 0.2569, 0.736], ["Al", 0.0294, 0.5391, 0.7875], ["O", 0.1931, 0.3318, 0.9635], ["O", 0.5994, 0.6576, 0.6814], ["O", 0.8167, 0.6474, 0.6353], ["Y", 0.0218, 0.4068, 0.8421], ["O", 0.2534, 0.922, 0.9077], ["Al", 0.1569, 0.1731, 0.9466], ["Y", 0.5028, 0.8034, 0.9383], ["Y", 0.9857, 0.9739, 0.7573], ["Al", 0.5488, 0.8446, 0.6529], ["O", 0.141, 0.2433, 0.7554], ["O", 0.2781, 0.5221, 0.7272], ["O", 0.7047, 0.3906, 0.9592], ["O", 0.327, 0.6431, 0.9622], ["O", 0.7197, 0.5697, 0.8291], ["O", 0.5145, 0.1483, 0.8477], ["Y", 0.2269, 0.253, 0.7123], ["Y", 0.8401, 0.4758, 0.6593], ["O", 0.6369, 0.6897, 0.8695], ["Y", 0.8842, 0.0462, 0.6708], ["N", 0.5206, 0.6312, 0.7931], ["O", 0.8548, 0.9889, 0.8551], ["O", 0.8239, 0.24, 0.8292], ["O", 0.8, 0.1891, 0.9635], ["Al", 0.0052, 0.6666, 0.9461], ["N", 0.3926, 0.6791, 0.8998], ["N", 0.468, 0.9401, 0.637], ["O", 0.4349, 0.3682, 0.7438], ["O", 0.1743, 0.3193, 0.6337], ["O", 0.1605, 0.8229, 0.9599], ["N", 0.0406, 0.5042, 0.6396], ["O", 0.8855, 0.8421, 0.6747], ["O", 0.9709, 0.8516, 0.8023], ["Al", 0.5897, 0.8174, 0.7837], ["O", 0.5168, 0.4994, 0.6321], ["O", 0.8903, 0.7527, 0.7441], ["O", 0.4531, 0.169, 0.691], ["N", 0.062, 0.2927, 0.6871], ["O", 0.6917, 0.8326, 0.635], ["O", 0.2493, 0.0491, 0.8089], ["O", 0.6823, 0.8573, 0.9656], ["Al", 0.4853, 0.3354, 0.6462], ["Y", 0.1947, 0.4897, 0.9303], ["Y", 0.8025, 0.1831, 0.7197], ["Al", 0.7374, 0.7205, 0.6556], ["Al", 0.3644, 0.162, 0.8378], ["Y", 0.9424, 0.5969, 0.7336], ["O", 0.88, 0.1872, 0.6364], ["Al", 0.8462, 0.3563, 0.9484], ["Y", 0.5049, 0.5258, 0.8339], ["O", 0.9966, 0.9576, 0.9043], ["Y", 0.6271, 0.8794, 0.8619], ["Y", 0.0434, 0.0393, 0.8303], ["O", 0.3383, 0.1927, 0.631], ["O", 0.966, 0.1205, 0.7967], ["O", 0.0826, 0.5121, 0.8896], ["Al", 0.511, 0.022, 0.8206], ["Al", 0.2844, 0.03, 0.7013], ["N", 0.5689, 0.1658, 0.7926], ["Al", 0.1074, 0.4431, 0.7108], ["Al", 0.3118, 0.9774, 0.9429], ["O", 0.8416, 0.4607, 0.8617], ["N", 0.6551, 0.9577, 0.6851], ["Y", 0.7739, 0.6714, 0.7861], ["N", 0.3853, 0.6618, 0.6464]]}, "structure_after_r2scan": {"lattice_angstrom": [[9.567, 5.524, 0.0], [-9.567, 5.524, 0.0], [0.0, 0.0, 47.084]], "sites_fractional": [["Ga", 0.0084, 0.501, 0.5987], ["Ga", 0.1632, 0.8349, 0.5976], ["Ga", 0.0008, 0.0011, 0.5933], ["Ga", 0.1695, 0.332, 0.5931], ["Ga", 0.3451, 0.666, 0.6018], ["Ga", 0.3349, 0.166, 0.5919], ["Ga", 0.5029, 0.4995, 0.5929], ["Ga", 0.6709, 0.8323, 0.5942], ["Ga", 0.4945, 0.9879, 0.5988], ["Ga", 0.6622, 0.3267, 0.5985], ["Ga", 0.8315, 0.6593, 0.5957], ["Ga", 0.8362, 0.168, 0.5962], ["N", 0.1763, 0.6719, 0.5854], ["N", 0.3315, 0.9961, 0.5828], ["N", 0.1672, 0.1651, 0.5801], ["N", 0.3355, 0.5016, 0.5825], ["N", 0.5019, 0.8264, 0.5824], ["N", 0.503, 0.3329, 0.5807], ["N", 0.6701, 0.6657, 0.5813], ["N", 0.8346, 0.0011, 0.5818], ["N", 0.6642, 0.1606, 0.5839], ["N", 0.8356, 0.4941, 0.5837], ["N", 0.9971, 0.8302, 0.5824], ["N", 0.0028, 0.3341, 0.5818], ["Ga", 0.169, 0.6674, 0.5427], ["Ga", 0.3333, 0.9982, 0.5412], ["Ga", 0.1667, 0.1668, 0.5395], ["Ga", 0.3336, 0.502, 0.541], ["Ga", 0.4991, 0.8318, 0.5415], ["Ga", 0.5016, 0.3337, 0.54], ["Ga", 0.6678, 0.6672, 0.5402], ["Ga", 0.833, 0.0007, 0.5405], ["Ga", 0.6658, 0.1657, 0.5421], ["Ga", 0.8336, 0.4982, 0.5419], ["Ga", 0.9999, 0.8323, 0.5409], ["Ga", 0.9995, 0.3338, 0.5408], ["N", 0.0, 0.5, 0.5271], ["N", 0.1667, 0.8333, 0.5271], ["N", 0.0, 0.0, 0.5271], ["N", 0.1667, 0.3333, 0.5271], ["N", 0.3333, 0.6667, 0.5271], ["N", 0.3333, 0.1667, 0.5271], ["N", 0.5, 0.5, 0.5271], ["N", 0.6667, 0.8333, 0.5271], ["N", 0.5, 0.0, 0.5271], ["N", 0.6667, 0.3333, 0.5271], ["N", 0.8333, 0.6667, 0.5271], ["N", 0.8333, 0.1667, 0.5271], ["Ga", 0.0, 0.5, 0.4856], ["Ga", 0.1667, 0.8333, 0.4856], ["Ga", 0.0, 0.0, 0.4856], ["Ga", 0.1667, 0.3333, 0.4856], ["Ga", 0.3333, 0.6667, 0.4856], ["Ga", 0.3333, 0.1667, 0.4856], ["Ga", 0.5, 0.5, 0.4856], ["Ga", 0.6667, 0.8333, 0.4856], ["Ga", 0.5, 0.0, 0.4856], ["Ga", 0.6667, 0.3333, 0.4856], ["Ga", 0.8333, 0.6667, 0.4856], ["Ga", 0.8333, 0.1667, 0.4856], ["N", 0.1667, 0.6667, 0.472], ["N", 0.3333, 1.0, 0.472], ["N", 0.1667, 0.1667, 0.472], ["N", 0.3333, 0.5, 0.472], ["N", 0.5, 0.8333, 0.472], ["N", 0.5, 0.3333, 0.472], ["N", 0.6667, 0.6667, 0.472], ["N", 0.8333, 1.0, 0.472], ["N", 0.6667, 0.1667, 0.472], ["N", 0.8333, 0.5, 0.472], ["N", 0.0, 0.8333, 0.472], ["N", 1.0, 0.3333, 0.472], ["Ga", 0.1667, 0.6667, 0.4304], ["Ga", 0.3333, 1.0, 0.4304], ["Ga", 0.1667, 0.1667, 0.4304], ["Ga", 0.3333, 0.5, 0.4304], ["Ga", 0.5, 0.8333, 0.4304], ["Ga", 0.5, 0.3333, 0.4304], ["Ga", 0.6667, 0.6667, 0.4304], ["Ga", 0.8333, 1.0, 0.4304], ["Ga", 0.6667, 0.1667, 0.4304], ["Ga", 0.8333, 0.5, 0.4304], ["Ga", 0.0, 0.8333, 0.4304], ["Ga", 1.0, 0.3333, 0.4304], ["N", 0.0, 0.5, 0.4168], ["N", 0.1667, 0.8333, 0.4168], ["N", 0.0, 0.0, 0.4168], ["N", 0.1667, 0.3333, 0.4168], ["N", 0.3333, 0.6667, 0.4168], ["N", 0.3333, 0.1667, 0.4168], ["N", 0.5, 0.5, 0.4168], ["N", 0.6667, 0.8333, 0.4168], ["N", 0.5, 0.0, 0.4168], ["N", 0.6667, 0.3333, 0.4168], ["N", 0.8333, 0.6667, 0.4168], ["N", 0.8333, 0.1667, 0.4168], ["Ga", 0.0, 0.5, 0.3753], ["Ga", 0.1667, 0.8333, 0.3753], ["Ga", 0.0, 0.0, 0.3753], ["Ga", 0.1667, 0.3333, 0.3753], ["Ga", 0.3333, 0.6667, 0.3753], ["Ga", 0.3333, 0.1667, 0.3753], ["Ga", 0.5, 0.5, 0.3753], ["Ga", 0.6667, 0.8333, 0.3753], ["Ga", 0.5, 0.0, 0.3753], ["Ga", 0.6667, 0.3333, 0.3753], ["Ga", 0.8333, 0.6667, 0.3753], ["Ga", 0.8333, 0.1667, 0.3753], ["N", 0.1667, 0.6667, 0.3617], ["N", 0.3333, 1.0, 0.3617], ["N", 0.1667, 0.1667, 0.3617], ["N", 0.3333, 0.5, 0.3617], ["N", 0.5, 0.8333, 0.3617], ["N", 0.5, 0.3333, 0.3617], ["N", 0.6667, 0.6667, 0.3617], ["N", 0.8333, 1.0, 0.3617], ["N", 0.6667, 0.1667, 0.3617], ["N", 0.8333, 0.5, 0.3617], ["N", 0.0, 0.8333, 0.3617], ["N", 1.0, 0.3333, 0.3617], ["H", 0.3333, 1.0, 0.34], ["H", 0.1667, 0.1667, 0.34], ["H", 0.3333, 0.5, 0.34], ["H", 0.5, 0.8333, 0.34], ["H", 0.6667, 0.6667, 0.34], ["H", 0.6667, 0.1667, 0.34], ["H", 0.8333, 0.5, 0.34], ["H", 0.0, 0.8333, 0.34], ["H", 1.0, 0.3333, 0.34], ["Ga", 0.005, 0.5023, 0.9987], ["Ga", 0.1629, 0.8317, 0.9999], ["Ga", 0.9961, 0.0046, 0.0], ["Ga", 0.1664, 0.334, 0.0011], ["Ga", 0.3292, 0.6666, 0.9999], ["Ga", 0.3247, 0.1609, 0.9973], ["Ga", 0.4976, 0.5033, 0.0035], ["Ga", 0.6658, 0.838, 0.0028], ["Ga", 0.5007, 0.0045, 0.9941], ["Ga", 0.6676, 0.3397, 0.9989], ["Ga", 0.8353, 0.6692, 0.0021], ["Ga", 0.8271, 0.166, 0.0014], ["N", 0.1652, 0.6684, 0.0141], ["N", 0.3324, 0.0002, 0.0114], ["N", 0.167, 0.1667, 0.0139], ["N", 0.3329, 0.5021, 0.0145], ["N", 0.4954, 0.837, 0.0129], ["N", 0.4945, 0.332, 0.0108], ["N", 0.6659, 0.6667, 0.0141], ["N", 0.8333, 0.0047, 0.0153], ["N", 0.6586, 0.1692, 0.0132], ["N", 0.8349, 0.5015, 0.014], ["N", 0.0002, 0.8387, 0.0138], ["N", 0.9989, 0.3335, 0.0136], ["Ga", 0.1661, 0.6667, 0.0551], ["Ga", 0.3343, 1.0, 0.0537], ["Ga", 0.167, 0.1663, 0.055], ["Ga", 0.3325, 0.5006, 0.0559], ["Ga", 0.4983, 0.8348, 0.0544], ["Ga", 0.4991, 0.3316, 0.0546], ["Ga", 0.6673, 0.6672, 0.056], ["Ga", 0.8344, 0.0015, 0.0559], ["Ga", 0.6642, 0.1659, 0.0545], ["Ga", 0.8341, 0.4996, 0.0551], ["Ga", 0.001, 0.8349, 0.0552], ["Ga", 0.9996, 0.3336, 0.055], ["N", 0.0, 0.5, 0.0688], ["N", 0.1667, 0.8333, 0.0688], ["N", 0.0, 0.0, 0.0688], ["N", 0.1667, 0.3333, 0.0688], ["N", 0.3333, 0.6667, 0.0688], ["N", 0.3333, 0.1667, 0.0688], ["N", 0.5, 0.5, 0.0688], ["N", 0.6667, 0.8333, 0.0688], ["N", 0.5, 0.0, 0.0688], ["N", 0.6667, 0.3333, 0.0688], ["N", 0.8333, 0.6667, 0.0688], ["N", 0.8333, 0.1667, 0.0688], ["Ga", 0.0, 0.5, 0.1103], ["Ga", 0.1667, 0.8333, 0.1103], ["Ga", 0.0, 0.0, 0.1103], ["Ga", 0.1667, 0.3333, 0.1103], ["Ga", 0.3333, 0.6667, 0.1103], ["Ga", 0.3333, 0.1667, 0.1103], ["Ga", 0.5, 0.5, 0.1103], ["Ga", 0.6667, 0.8333, 0.1103], ["Ga", 0.5, 0.0, 0.1103], ["Ga", 0.6667, 0.3333, 0.1103], ["Ga", 0.8333, 0.6667, 0.1103], ["Ga", 0.8333, 0.1667, 0.1103], ["N", 0.1667, 0.6667, 0.1239], ["N", 0.3333, 1.0, 0.1239], ["N", 0.1667, 0.1667, 0.1239], ["N", 0.3333, 0.5, 0.1239], ["N", 0.5, 0.8333, 0.1239], ["N", 0.5, 0.3333, 0.1239], ["N", 0.6667, 0.6667, 0.1239], ["N", 0.8333, 1.0, 0.1239], ["N", 0.6667, 0.1667, 0.1239], ["N", 0.8333, 0.5, 0.1239], ["N", 0.0, 0.8333, 0.1239], ["N", 1.0, 0.3333, 0.1239], ["Ga", 0.1667, 0.6667, 0.1655], ["Ga", 0.3333, 1.0, 0.1655], ["Ga", 0.1667, 0.1667, 0.1655], ["Ga", 0.3333, 0.5, 0.1655], ["Ga", 0.5, 0.8333, 0.1655], ["Ga", 0.5, 0.3333, 0.1655], ["Ga", 0.6667, 0.6667, 0.1655], ["Ga", 0.8333, 1.0, 0.1655], ["Ga", 0.6667, 0.1667, 0.1655], ["Ga", 0.8333, 0.5, 0.1655], ["Ga", 0.0, 0.8333, 0.1655], ["Ga", 1.0, 0.3333, 0.1655], ["N", 0.0, 0.5, 0.1791], ["N", 0.1667, 0.8333, 0.1791], ["N", 0.0, 0.0, 0.1791], ["N", 0.1667, 0.3333, 0.1791], ["N", 0.3333, 0.6667, 0.1791], ["N", 0.3333, 0.1667, 0.1791], ["N", 0.5, 0.5, 0.1791], ["N", 0.6667, 0.8333, 0.1791], ["N", 0.5, 0.0, 0.1791], ["N", 0.6667, 0.3333, 0.1791], ["N", 0.8333, 0.6667, 0.1791], ["N", 0.8333, 0.1667, 0.1791], ["Ga", 0.0, 0.5, 0.2206], ["Ga", 0.1667, 0.8333, 0.2206], ["Ga", 0.0, 0.0, 0.2206], ["Ga", 0.1667, 0.3333, 0.2206], ["Ga", 0.3333, 0.6667, 0.2206], ["Ga", 0.3333, 0.1667, 0.2206], ["Ga", 0.5, 0.5, 0.2206], ["Ga", 0.6667, 0.8333, 0.2206], ["Ga", 0.5, 0.0, 0.2206], ["Ga", 0.6667, 0.3333, 0.2206], ["Ga", 0.8333, 0.6667, 0.2206], ["Ga", 0.8333, 0.1667, 0.2206], ["N", 0.1667, 0.6667, 0.2342], ["N", 0.3333, 1.0, 0.2342], ["N", 0.1667, 0.1667, 0.2342], ["N", 0.3333, 0.5, 0.2342], ["N", 0.5, 0.8333, 0.2342], ["N", 0.5, 0.3333, 0.2342], ["N", 0.6667, 0.6667, 0.2342], ["N", 0.8333, 1.0, 0.2342], ["N", 0.6667, 0.1667, 0.2342], ["N", 0.8333, 0.5, 0.2342], ["N", 0.0, 0.8333, 0.2342], ["N", 1.0, 0.3333, 0.2342], ["H", 0.3333, 1.0, 0.2559], ["H", 0.1667, 0.1667, 0.2559], ["H", 0.3333, 0.5, 0.2559], ["H", 0.5, 0.8333, 0.2559], ["H", 0.6667, 0.6667, 0.2559], ["H", 0.6667, 0.1667, 0.2559], ["H", 0.8333, 0.5, 0.2559], ["H", 0.0, 0.8333, 0.2559], ["H", 1.0, 0.3333, 0.2559], ["N", 0.8727, 0.5874, 0.9141], ["Al", 0.224, 0.2732, 0.8781], ["Y", 0.2103, 0.7148, 0.6598], ["Y", 0.3436, 0.5002, 0.764], ["Y", 0.8433, 0.6493, 0.8628], ["Al", 0.1303, 0.9555, 0.8869], ["Al", 0.1833, 0.1779, 0.6486], ["O", 0.0702, 0.5841, 0.6988], ["O", 0.7547, 0.5243, 0.698], ["O", 0.3845, 0.3689, 0.6764], ["Y", 0.9164, 0.1214, 0.8917], ["O", 0.0648, 0.8141, 0.862], ["N", 0.4883, 0.0032, 0.9523], ["N", 0.2156, 0.1141, 0.866], ["O", 0.4434, 0.7463, 0.7558], ["Al", 0.9957, 0.2718, 0.7701], ["Al", 0.0271, 0.3374, 0.6488], ["Y", 0.6524, 0.3195, 0.828], ["N", 0.7967, 0.4557, 0.7746], ["O", 0.2817, 0.12, 0.9566], ["Y", 0.2447, 0.7498, 0.8756], ["N", 0.4284, 0.307, 0.8195], ["O", 0.383, 0.4287, 0.88], ["Y", 0.7058, 0.8088, 0.7178], ["O", 0.7279, 0.8518, 0.7653], ["O", 0.7965, 0.1773, 0.77], ["Y", 0.8151, 0.8452, 0.9343], ["O", 0.9955, 0.0284, 0.9612], ["N", 0.3323, 0.8327, 0.8346], ["O", 0.0577, 0.4149, 0.7939], ["Al", 0.4305, 0.5385, 0.6606], ["O", 0.0237, 0.0243, 0.6327], ["N", 0.1021, 0.6843, 0.765], ["Al", 0.7173, 0.5375, 0.9385], ["Al", 0.5001, 0.5869, 0.8977], ["O", 0.8541, 0.6802, 0.9627], ["N", 0.6282, 0.3125, 0.6384], ["O", 0.226, 0.0662, 0.7363], ["N", 0.8143, 0.2712, 0.9133], ["N", 0.614, 0.932, 0.8136], ["Y", 0.1446, 0.8058, 0.8096], ["Al", 0.6891, 0.2601, 0.7689], ["Al", 0.7766, 0.0909, 0.8042], ["O", 0.1212, 0.8293, 0.6379], ["Al", 0.6847, 0.0981, 0.9319], ["N", 0.6998, 0.9637, 0.9107], ["O", 0.0027, 0.5896, 0.8225], ["O", 0.7824, 0.2795, 0.6839], ["Al", 0.8884, 0.4438, 0.8962], ["Y", 0.3716, 0.1897, 0.777], ["Al", 0.041, 0.9073, 0.6577], ["O", 0.8894, 0.0265, 0.7214], ["N", 0.1484, 0.0636, 0.68], ["O", 0.2657, 0.8664, 0.6981], ["O", 0.9707, 0.3578, 0.7378], ["Y", 0.5599, 0.356, 0.7124], ["N", 0.6013, 0.604, 0.9304], ["N", 0.0068, 0.5057, 0.9582], ["O", 0.1419, 0.2469, 0.913], ["Y", 0.2657, 0.7307, 0.7332], ["Y", 0.5811, 0.1172, 0.6653], ["O", 0.0822, 0.2679, 0.8583], ["O", 0.6296, 0.2303, 0.734], ["Al", 0.9849, 0.5272, 0.7865], ["O", 0.1885, 0.3287, 0.963], ["O", 0.5877, 0.6525, 0.6799], ["O", 0.8111, 0.6427, 0.6348], ["Y", 0.9984, 0.4003, 0.8409], ["O", 0.2469, 0.9203, 0.9076], ["Al", 0.1495, 0.1691, 0.946], ["Y", 0.4984, 0.7958, 0.938], ["Y", 0.973, 0.969, 0.7591], ["Al", 0.5434, 0.8389, 0.6536], ["O", 0.1408, 0.2567, 0.758], ["O", 0.254, 0.5167, 0.722], ["O", 0.698, 0.3847, 0.9593], ["O", 0.3181, 0.6395, 0.9617], ["O", 0.7037, 0.5497, 0.8281], ["O", 0.4891, 0.1152, 0.8476], ["Y", 0.2035, 0.2479, 0.7136], ["Y", 0.8308, 0.4685, 0.6602], ["O", 0.6335, 0.6761, 0.8706], ["Y", 0.8797, 0.047, 0.6702], ["N", 0.523, 0.6171, 0.7942], ["O", 0.8426, 0.9824, 0.8557], ["O", 0.8043, 0.2268, 0.8282], ["O", 0.7956, 0.1842, 0.9638], ["Al", 0.9961, 0.6613, 0.9455], ["N", 0.3922, 0.6799, 0.8987], ["N", 0.4668, 0.937, 0.6367], ["O", 0.4236, 0.3741, 0.7436], ["O", 0.1658, 0.3163, 0.6328], ["O", 0.1537, 0.819, 0.9595], ["N", 0.032, 0.5003, 0.6386], ["O", 0.8727, 0.8352, 0.6747], ["O", 0.9451, 0.8435, 0.8025], ["Al", 0.5694, 0.798, 0.7846], ["O", 0.5093, 0.4927, 0.6323], ["O", 0.8595, 0.7481, 0.7412], ["O", 0.4362, 0.1615, 0.6889], ["N", 0.0499, 0.2847, 0.6849], ["O", 0.6845, 0.8272, 0.6343], ["O", 0.2257, 0.0383, 0.8095], ["O", 0.6808, 0.8579, 0.9654], ["Al", 0.4755, 0.327, 0.6471], ["Y", 0.1887, 0.4852, 0.9291], ["Y", 0.7827, 0.1639, 0.72], ["Al", 0.7267, 0.7119, 0.6546], ["Al", 0.3456, 0.1417, 0.8392], ["Y", 0.9123, 0.5881, 0.732], ["O", 0.8703, 0.1838, 0.6351], ["Al", 0.8393, 0.3503, 0.9486], ["Y", 0.4923, 0.5116, 0.8347], ["O", 0.9895, 0.9559, 0.905], ["Y", 0.6194, 0.8659, 0.8625], ["Y", 0.0282, 0.0367, 0.8302], ["O", 0.328, 0.19, 0.6308], ["O", 0.9477, 0.1111, 0.7955], ["O", 0.0739, 0.514, 0.8895], ["Al", 0.4862, 0.997, 0.8194], ["Al", 0.2692, 0.0269, 0.7016], ["N", 0.5391, 0.1453, 0.7914], ["Al", 0.0803, 0.4323, 0.7081], ["Al", 0.3066, 0.9744, 0.9426], ["O", 0.8192, 0.4365, 0.8628], ["N", 0.6521, 0.9519, 0.6857], ["Y", 0.7512, 0.657, 0.786], ["N", 0.3767, 0.658, 0.6452]]}, "definitions": "The barrier for holes is the channel's valence edge less the insulator's, and that for electrons is the insulator's conduction edge less the channel's. By our own rule, the glass's valence edge passes over one filled level for every 20 anions, which in oxides usually puts it 0.2 to 0.7 eV under the highest, and with nitrogen can put it further. Its conduction edge passes over up to as many empty levels that are spread over fewer than ten atoms.", "run_times": ["r²SCAN and HSE06 on the channel's crystal (4 atoms): 11 s on 16 vCPUs (Intel Xeon).", "melt, quench and vibrations of the glass with PET-MAD, 6 runs (115 atoms): 1,921 to 2,009 s each on 4 vCPUs (AMD EPYC).", "r²SCAN relaxation of the glass in the DFT code, 6 runs (115 atoms): 174 to 1,419 s each on 16 vCPUs (Intel Xeon).", "levels of the glass in the DFT code, once with HSE06 and twice with dielectric-dependent PBE0, 6 runs (115 atoms): 298 to 704 s each on 16 vCPUs (Intel Xeon).", "melt and quench of the insulator on the channel with PET-MAD, 10 runs (296 atoms): 566 to 2,325 s each on 16 vCPUs (AMD EPYC, Intel Xeon).", "r²SCAN relaxation of the stack in the DFT code, 10 runs (386 atoms): 431 to 2,067 s each on 16 vCPUs (Intel Xeon)."]}